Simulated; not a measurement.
{"formula": "V2(SO4)3", "space_group": "C2/c", "property": "electric field gradients and quadrupole couplings", "method": {"name": "r²SCAN+U (U = 1 eV on V)", "program": "dft", "known_error": "In our tests on 74 crystals, none a known magnet or with a U, 83 quadrupole couplings lay typically 10% from the measured ones, but small ones can be far off, and in four salts with nearly degenerate d orbitals Fe's Mössbauer splittings were mostly 1.6 to 3 times too large."}, "notes": ["The gradients are for atoms at rest. Vzz is the tensor's principal value of largest size. A coupling is the size of eQVzz/h, for the isotope's tabulated quadrupole moment Q (Stone, IAEA, INDC(NDS)-0833, 2021). A site's number counts its element's sites in the structure's order.", "The gradients are those of the magnetic state, whose order, uneven filling of the orbitals or slight distortion can give a site a gradient or an asymmetry that the structure's symmetry forbids. Where it makes a site's atoms differ, the largest is given. An NQR line leaves out the hyperfine field of that order, which would split it.", "The remaining notes are on the crystal's structure and ground state.", "In our tests on oxides, the gap in r²SCAN with a U missed measured ones by 0.5 eV on average, and was about as often too wide as too narrow.", "r²SCAN+U can choose the wrong magnetic order, or give one to a crystal that really has none."], "caution": "The crystal's structure or ground state is in some doubt; see the notes after the results.", "values": {"sites": {"V": {"Vzz_1e21_V_per_m2": -8.75, "asymmetry": 0.51, "Vzz_axis": "towards a neighbouring O", "isotope": "51V", "quadrupole_coupling_size_MHz": 11.0, "highest_NQR_line_MHz": 2.29}, "S1": {"Vzz_1e21_V_per_m2": 1.12, "asymmetry": 0.29, "isotope": "33S", "quadrupole_coupling_size_MHz": 1.88, "highest_NQR_line_MHz": 0.954}, "S2": {"Vzz_1e21_V_per_m2": -4.92, "asymmetry": 0.54, "isotope": "33S", "quadrupole_coupling_size_MHz": 8.26, "highest_NQR_line_MHz": 4.33}, "O1": {"Vzz_1e21_V_per_m2": 14.3, "asymmetry": 0.09, "isotope": "17O", "quadrupole_coupling_size_MHz": 8.85, "highest_NQR_line_MHz": 2.65}, "O2": {"Vzz_1e21_V_per_m2": 15.2, "asymmetry": 0.1, "isotope": "17O", "quadrupole_coupling_size_MHz": 9.38, "highest_NQR_line_MHz": 2.81}, "O3": {"Vzz_1e21_V_per_m2": 14.8, "asymmetry": 0.07, "isotope": "17O", "quadrupole_coupling_size_MHz": 9.15, "highest_NQR_line_MHz": 2.74}, "O4": {"Vzz_1e21_V_per_m2": 14.1, "asymmetry": 0.07, "isotope": "17O", "quadrupole_coupling_size_MHz": 8.73, "highest_NQR_line_MHz": 2.62}, "O5": {"Vzz_1e21_V_per_m2": 11.4, "asymmetry": 0.04, "isotope": "17O", "quadrupole_coupling_size_MHz": 7.04, "highest_NQR_line_MHz": 2.11}, "O6": {"Vzz_1e21_V_per_m2": 14.0, "asymmetry": 0.53, "isotope": "17O", "quadrupole_coupling_size_MHz": 8.68, "highest_NQR_line_MHz": 2.48}}}, "structure": {"cell": {"a": 12.728, "b": 7.934, "c": 8.643, "beta": 113.5}, "sites": [["V", "8f", 0.127, 0.2421, 0.0194], ["S", "4e", 0, 0.4408, 0.25], ["S", "8f", 0.1438, 0.135, 0.6644], ["O", "8f", 0.0198, 0.125, 0.6181], ["O", "8f", 0.0681, 0.3335, 0.1861], ["O", "8f", 0.0789, 0.4527, 0.8866], ["O", "8f", 0.1858, 0.0367, 0.1485], ["O", "8f", 0.1787, 0.2616, 0.5795], ["O", "8f", 0.2, 0.1682, 0.8584]], "relaxed_in": "r²SCAN+U (U = 1 eV on V)", "starting_structure": "a calculated one from the Alexandria database"}, "ground_state": {"method": "r²SCAN+U", "program": "dft", "energy_above_hull_meV_per_atom": 59, "magnetic_order": "ferromagnetic"}, "notes_on_the_results": {"notes": ["By Löwdin's projections, V's d orbitals hold 3.15 electrons, and dxy + dx²−y² − (dxz + dyz)/2 − dz² is −0.66, with z along the axis of Vzz. These counts move charge from anions to cations, so they compare only between sites with like neighbours, and to about 0.03 electron. A positive imbalance makes Vzz more positive, but uneven p orbitals, which aren't counted, often outweigh it.", "The remaining notes are on the crystal's structure and ground state.", "The crystal lies 59 meV per atom above another structure of this formula, one from the Materials Project in space group P2_1/c.", "The electrons with a U may settle in several states, and this is the lowest that a search found in this cell."]}, "run_times": {"this_property": ["r²SCAN+U single point with electric field gradients (34 atoms, 128 k-points, spin-polarised): 59 s on 16 vCPUs (AMD EPYC).", "r²SCAN+U single point (34 atoms, 128 k-points, spin-polarised): 88 s on 16 vCPUs (AMD EPYC).", "Together these used 39 vCPU-minutes."]}}